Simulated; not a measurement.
{"formula": "GdOCl", "space_group": "P4/nmm", "property": "electric field gradients and quadrupole couplings", "method": {"name": "r²SCAN", "program": "dft", "known_error": "In our tests on 74 crystals, none a known magnet or with a U, 83 quadrupole couplings lay typically 10% from the measured ones, but small ones can be far off, and in four salts with nearly degenerate d orbitals Fe's Mössbauer splittings were mostly 1.6 to 3 times too large."}, "notes": ["The gradients are for atoms at rest. Vzz is the tensor's principal value of largest size. A coupling is the size of eQVzz/h, for the isotope's tabulated quadrupole moment Q (Stone, IAEA, INDC(NDS)-0833, 2021).", "Spin–orbit coupling is left out, which can move the gradients at and beside Gd. In our tests it moved some heavy elements' by next to nothing, and Bi's in Bi₂Se₃ by over half.", "The gradient at Gd is less sure than the known error says: in our tests on three metals, Gd's was 0.4 to 1.6 times the measured one.", "The gradients are those of the magnetic state, whose order, uneven filling of the orbitals or slight distortion can give a site a gradient or an asymmetry that the structure's symmetry forbids. Where it makes a site's atoms differ, the largest is given. An NQR line leaves out the hyperfine field of that order, which would split it.", "The remaining notes are on the crystal's structure and ground state.", "The gap in r²SCAN is typically 20 to 30% too narrow, by our tests.", "r²SCAN can choose the wrong magnetic order, or give one to a crystal that really has none."], "values": {"sites": {"Gd": {"Vzz_1e21_V_per_m2": 11.1, "asymmetry": 0.0, "isotope": "155Gd", "quadrupole_coupling_size_MHz": 340, "highest_NQR_line_MHz": 170}, "O": {"Vzz_1e21_V_per_m2": 0.23, "asymmetry": 0.0, "isotope": "17O", "quadrupole_coupling_size_MHz": 0.142, "highest_NQR_line_MHz": 0.043}, "Cl": {"Vzz_1e21_V_per_m2": -0.67, "asymmetry": 0.0, "Vzz_axis": "along c (towards a neighbouring Gd)", "isotope": "35Cl", "quadrupole_coupling_size_MHz": 1.33, "highest_NQR_line_MHz": 0.665}}}, "structure": {"origin_choice": 2, "cell": {"a": 3.935, "c": 6.759}, "sites": [["Gd", "2c", 0.25, 0.25, 0.1703], ["O", "2a", 0.75, 0.25, 0], ["Cl", "2c", 0.25, 0.25, 0.6303]], "relaxed_in": "r²SCAN", "starting_structure": "a calculated one from the Materials Project"}, "ground_state": {"method": "r²SCAN", "program": "dft", "energy_above_hull_meV_per_atom": 0, "magnetic_order": "antiferromagnetic"}, "notes_on_the_results": {"notes": ["By Löwdin's projections, Cl's p orbital along the axis of Vzz holds 1.83 electrons, and the two across it 1.83 each on average. These counts move charge from anions to cations, so they compare only between sites with like neighbours, and to about 0.03 electron. In our tests an imbalance of under 0.2 electron followed the gradient poorly."]}, "run_times": {"this_property": ["r²SCAN single point with electric field gradients (12 atoms, 196 k-points, spin-polarised): 27 s on 4 vCPUs (AMD EPYC).", "r²SCAN single point (12 atoms, 196 k-points, spin-polarised): 31 s on 4 vCPUs (AMD EPYC).", "Together these used 3.9 vCPU-minutes."]}}